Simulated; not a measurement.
{"formula": "Cu6AuZn5", "space_group": "Immm", "property": "plasma frequency and Fermi velocity", "method": {"name": "r²SCAN", "program": "The DFT code and BoltzTraP2 26.3.1", "known_error": "In our tests on 28 metals, its plasma frequencies missed the measured ones by 13% in the median and were mostly too high, most of all in the magnets Fe and FeSn, at 1.7 and 2.6 times the measured."}, "notes": ["BoltzTraP2 interpolated the bands from 1734 irreducible k-points. The sums over the Fermi surface are at 300 K, without spin–orbit coupling. The plasma frequency is Drude's, unscreened. All electrons are taken to have one mean free path λ, which isn't calculated. Correlations that make electrons heavier are left out."], "values": {"plasma_frequency_eV": 7.75, "rms_fermi_velocity_1e5_m_per_s": 11.0, "resistivity_times_mean_free_path_1e-16_ohm_m2": 9.39, "lowest_plasma_frequency_eV": 7.29, "highest_plasma_frequency_eV": 8.4, "resistivity_times_mean_free_path_along_best_axis_1e-16_ohm_m2": 8.2, "resistivity_times_mean_free_path_along_worst_axis_1e-16_ohm_m2": 10.4}, "structure": {"cell": {"a": 3.949, "b": 6.564, "c": 11.859}, "sites": [["Cu", "4g", 0, 0.2716, 0], ["Cu", "8l", 0, 0.2382, 0.3296], ["Au", "2b", 0, 0.5, 0.5], ["Zn", "2c", 0.5, 0.5, 0], ["Zn", "4i", 0, 0, 0.1618], ["Zn", "4j", 0.5, 0, 0.3276]], "relaxed_in": "r²SCAN", "starting_structure": "a calculated one from the Alexandria database"}, "ground_state": {"method": "r²SCAN", "program": "dft", "energy_above_hull_meV_per_atom": 13, "magnetic_order": "none"}, "notes_on_the_results": {"notes": ["The plasma frequency is 8.40 eV along a, 7.52 along c and 7.29 along b, with a root mean square of 7.75. On their own k-mesh, these sums have 0.24 states per eV and atom at the Fermi level.", "The resistivity times λ is 8.20 × 10⁻¹⁶ Ω m² along a, 9.89 along c and 10.4 along b, with a harmonic mean of 9.39."]}, "run_times": {"this_property": ["r²SCAN single point with band energies, 8 runs (12 atoms, 300 k-points): from 6 s (bands at 93 k-points) to 37 s (bands at 867 k-points) on 16 vCPUs (AMD EPYC), summing to 3.0 min.", "BoltzTraP2, band interpolation and Boltzmann transport, 4 runs (12 atoms): from 11 s (6 bands, 560 irreducible k-points) to 25 s (6 bands, 1,734 irreducible k-points) on 4 vCPUs (AMD EPYC), summing to 66 s.", "Together these used 53 vCPU-minutes."]}}